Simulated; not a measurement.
{"formula": "AgCuZnSiTe4", "space_group": "I-4", "property": "large polarons", "method": {"name": "r²SCAN+rVV10, by Fröhlich's model and Feynman's solution of it, from the band masses, the Born charges and the vibrations at Γ, with the response to a field in r²SCAN", "program": "dft", "known_error": "In our tests on six simple semiconductors and halides, the electrons' coupling lay within 20% of the value that follows from measurements in five (listed by Devreese, arXiv:cond-mat/0004497) and was half of it in CuCl (whose measured phonon we took from memory), and holes, edges of d or f bands and compounds of Pb, Bi or Po weren't tested."}, "notes": ["Spin–orbit coupling is left out. Where an edge is made of the levels of Te, other than s levels, it can change that carrier's mass severalfold, and the other values change with the mass.", "Masses are in electron masses, at the polar phonons' energy from each band edge, and α is the Fröhlich coupling. The model leaves out short-range forces, which can trap a carrier whatever its α.", "Here k is in the reciprocal vectors of the cell that is given.", "The remaining notes are on the crystal's structure and ground state.", "The ground state's two gaps alone don't show whether spin–orbit coupling has inverted the bands.", "r²SCAN+rVV10 puts Cu's and Ag's filled d levels too high, so such a compound's gap is typically 0.6 to 1.1 eV too narrow, and can close.", "With spin–orbit coupling a gap in r²SCAN+rVV10 is usually too narrow, unless the bands are inverted, so it needn't be nearer the real one than the gap without."], "caution": "Some of these results are doubtful; see the notes after them.", "values": {"electron_frohlich_coupling": null, "electron_polaron_binding_meV": null, "electron_polaron_mass_m_e": null, "hole_frohlich_coupling": 0.21, "hole_polaron_binding_meV": 5.0, "hole_polaron_mass_m_e": 0.39, "mean_longitudinal_polar_phonon_meV": 24}, "structure": {"cell": {"a": 6.038, "c": 12.176}, "sites": [["Ag", "2a", 0, 0, 0], ["Cu", "2b", 0, 0, 0.5], ["Zn", "2c", 0, 0.5, 0.25], ["Si", "2d", 0, 0.5, 0.75], ["Te", "8g", 0.228, 0.2461, 0.6266]], "relaxed_in": "r²SCAN+rVV10", "starting_structure": "a calculated one from the Open Quantum Materials Database"}, "ground_state": {"method": "r²SCAN+rVV10", "program": "dft", "energy_above_hull_meV_per_atom": 28, "magnetic_order": "none"}, "notes_on_the_results": {"notes": ["ε∞ is 10.72 and ε₀ is 12.7, and 1/ε∞ − 1/ε₀, as a mean over directions, is 0.0143. The longitudinal polar modes that screen most lie between 17 and 43 meV.", "Electrons, at Γ: the conductivity mass is 0.090, and α uses ⟨√m⟩² = 0.090. Summed over the polar modes, α is 0.10, and with a mean phonon of 24 meV the length √(ħ/2mω) is 42.1 Å. The polaron is bound by 2.5 meV, and its mass is 0.092. None of these numbers for the electrons counts as a value, since in r²SCAN+rVV10 another valley at the zone-boundary point k = (0.5, 0.5, 0), or a flat stretch of the band, lies within 0.05 eV of their edge, and the model leaves that out.", "Holes, at Γ: the conductivity mass is 0.37, and α uses ⟨√m⟩² = 0.36, over 2 bands. Summed over the polar modes, α is 0.21, and with a mean phonon of 24 meV the length √(ħ/2mω) is 21.1 Å. The polaron is bound by 5.0 meV, and its mass is 0.39. With the band's anisotropy, the coupling is taken to add to the polaron's mass as α = 0.23 would in a round band. By direction and band, the masses run from about 0.076 to 2.1 or more, so one mass stands for them only roughly.", "With so narrow a calculated gap, ε∞ and a light band's mass can be far off, and the polarons' values with them.", "Spin–orbit coupling may invert the bands, and these values, which leave it out, could then be far off."]}, "run_times": {"this_property": ["r²SCAN+rVV10 finite-difference Γ-point phonons with their ground state (8 atoms, 200 k-points): 1.8 min on 16 vCPUs (AMD EPYC).", "r²SCAN DFPT permittivity and Born charges with their ground state (8 atoms, 200 k-points, further k-points of its own for the field's response): 10 min on 16 vCPUs (Intel Xeon).", "r²SCAN+rVV10 single point with band energies, 4 runs (8 atoms, 5×5×5 k-mesh): from 11 s (bands at 5 k-points) to 19 s (bands at 49 k-points) on 4 vCPUs (AMD EPYC), summing to 57 s.", "Together these used 3.2 vCPU-hours."]}}